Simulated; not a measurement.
{"formula": "NaCu2PSe4", "space_group": "I-42m", "property": "Bader charges", "method": {"name": "r²SCAN, with Bader's analysis of the density", "program": "our DFT code", "known_error": "In our tests on over 100 crystals, our DFT code's and VASP's mean charges of an element differed by 0.01 e in the median, and by about 0.3 e at most, in perchlorates, where our DFT code's match a calculation with all the electrons."}, "notes": ["A Bader charge is not an oxidation state: in a salt it's usually smaller, and in an alloy it also counts how the atoms share the space.", "Our own script averages the atoms' charges, and gives any maximum of the density on a bond between two like atoms of a non-metal or metalloid to those atoms.", "The remaining notes are on the crystal's structure and ground state.", "r²SCAN puts Cu's and Ag's filled d levels too high, so such a compound's gap is typically 0.6 to 1.1 eV too narrow, and can close."], "values": {"mean_charges_e": {"Na": 0.85, "Cu": 0.43, "P": 0.49, "Se": -0.55}, "mean_basin_volumes_Å3": {"Na": 10.1, "Cu": 16.0, "P": 15.5, "Se": 30.3}}, "structure": {"cell": {"a": 6.101, "c": 9.612}, "sites": [["Na", "2a", 0, 0, 0], ["Cu", "4d", 0, 0.5, 0.25], ["P", "2b", 0, 0, 0.5], ["Se", "8i", 0.2097, 0.2097, 0.3623]], "relaxed_in": "r²SCAN", "starting_structure": "a calculated one from the Alexandria database"}, "ground_state": {"method": "r²SCAN", "program": "our DFT code", "energy_above_hull_meV_per_atom": 27, "magnetic_order": "none"}, "run_times": {"this_property": ["Our DFT code, r²SCAN single point with Bader charges (8 atoms, 200 k-points): 30 s on 4 vCPUs (Intel Xeon)."]}}